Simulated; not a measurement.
{"material": "amorphous SiO₂/largely crystalline HfO₂ with an oxide layer of 75% Hg and 25% Ta", "family": "dipole layers between amorphous silica and largely crystalline hafnia", "design": {"dopant": "Hg", "codopant": "Ta", "share": 25}, "added_cations_1e14_per_cm2": {"Hg": 5.44, "Ta": 1.81}, "method": "Learned potentials made this structure. NEP89 quenched the two films, and PET-MAD relaxed them, and then, with every mass set to 25 u, melted the middle of the stack at 5000 K, held it at 3200 K for 4.5 ps, cooled it to 1400 K in 9 ps and then to 100 K, and relaxed it. r²SCAN at 500 eV (PAW, Γ point, dipole correction) then relaxed it for up to 12 steps, towards 0.12 eV/Å. Atoms tagged 0 stayed where the potentials put them, and those tagged 2 moved as one body. The undoped stacks' and crystalline oxides' values were calculated beforehand in the DFT code, with the same PAW files. A threshold shift is the vacuum step of a blank, which is the same stack with a layer of HfO₂, less this stack's.", "check_against_measurements": "This method missed its check: for six elements, differences between mean shifts were 0.32 V off, where 0.25 was allowed and predicting no change gives 0.44. That supports a large change's direction, and not its size. The other quantities are unchecked. No measured shift was compared for Hg.", "limits": "There is no silicon channel, gate metal or fixed charge, and the layer was put at the interface by hand. The potentials have no explicit long-range electrostatics. PET-MAD's energies favour large dipoles more than r²SCAN's do, so it probably exaggerates differences between layers. The slab's free faces can set its gap. The melt's height is fixed by an assumed volume for each oxide, which the added thickness mostly repeats.", "note": "This is one small glass. Its step scatters from glass to glass by 0.6 to 1.2 V, depending on the layer, so only the mean of many is a prediction. A state's shares are as the DFT code divides it among the atoms, and another division would give other shares.", "zero_of_the_shifts": "The blank only adds HfO₂ to HfO₂, which should shift nothing, yet its vacuum step lies 0.26 ± 0.05 V from that of the stack with no layer, for an unknown cause. So the zero of these shifts is unsure by about that much, and those from the blank were mostly more negative than the measured ones.", "left_out_of_the_mean_because": "the gap was under 0.2 eV", "r2SCAN": {"vacuum_step_hafnia_less_silica_eV": -1.528, "slab_gap_eV": 0.035, "highest_filled_state_shares": {"O": 0.92, "Si": 0.05, "Hf": 0.0, "Hg": 0.03, "Ta": 0.0}, "lowest_empty_state_shares": {"O": 0.48, "Si": 0.01, "Hf": 0.02, "Hg": 0.49, "Ta": 0.01}, "threshold_shift_V": 0.14, "largest_force_left_eV_per_angstrom": 0.157, "dopants": {"Hg": {"effective_coordination_number": 3.42, "oxygen_bond_angstrom": 2.506, "share_of_its_oxygens_on_Si": 0.4, "share_of_its_oxygens_on_Hf": 0.55}, "Ta": {"effective_coordination_number": 4.7, "oxygen_bond_angstrom": 1.91, "share_of_its_oxygens_on_Si": 0.11, "share_of_its_oxygens_on_Hf": 0.67}}, "Si_O_Si_bridges": 45, "oxygens_on_one_Si": 6, "O_O_bonds": 2}, "structure_from_the_learned_potentials": {"cell_angstrom": [10.5, 10.5, 29.0], "elements": "O O O Si O O Si Si O O O O O O Si O O Si Si O O O Si O O Si Si Si Si O O O Si Si O O O O O O O O O Si O Si O O O O O O Si Si Si O Si O Si O Si O O Si O Si Si O O O O O O O Hf O O O Hf O O O Hf O O O O Hf Hf Hf O Hf Hf Hf O Hf Hf O Hf O Hf Hf O O O Hf Hf O O O O O Hf O O O Hf O O O Hf Hf O Hf O Hf Hf O O O O O O O O O Hf O O O O O O O Hg Hg Hg O Hg O O Ta O O Ta O O O O Hg O Hg O", "tags": "0010101110110011100001100000111101010111100011001100110001111111000011002121222112111212221121211121112122122111121222122221211111122211222212121111111111111111111", "positions_angstrom": [[1.993, 1.491, 8.696], [4.124, 2.274, 7.3], [2.432, 8.984, 12.212], [9.264, 4.665, 5.775], [9.407, 8.672, 9.7], [5.684, 2.677, 5.268], [4.933, 8.799, 8.804], [3.71, 3.87, 11.121], [8.251, 0.49, 10.23], [8.797, 4.752, 7.33], [7.71, 8.448, 12.001], [1.086, 5.913, 9.716], [2.145, 7.383, 7.76], [10.11, 0.345, 8.452], [6.381, 5.196, 10.49], [10.318, 8.927, 12.628], [3.53, 3.38, 9.605], [0.971, 0.713, 7.689], [4.201, 2.12, 5.694], [4.209, 0.537, 5.332], [8.827, 8.846, 5.785], [4.102, 2.741, 12.206], [8.816, 10.104, 9.006], [0.707, 1.694, 6.406], [6.186, 9.282, 5.764], [2.077, 8.446, 6.527], [9.853, 7.606, 6.095], [4.667, 9.713, 6.152], [4.979, 1.374, 12.356], [5.036, 8.364, 12.053], [7.526, 4.567, 11.472], [6.613, 4.577, 9.009], [0.854, 7.152, 8.724], [8.915, 3.833, 11.096], [7.365, 2.613, 7.399], [4.918, 4.935, 11.108], [4.688, 10.034, 7.741], [5.198, 7.418, 8.106], [3.797, 10.26, 18.202], [0.39, 8.502, 9.707], [4.152, 0.29, 11.504], [10.065, 7.369, 7.721], [2.804, 2.816, 5.121], [7.881, 3.848, 8.316], [3.62, 8.817, 9.84], [7.993, 1.176, 11.657], [1.689, 9.894, 7.132], [1.978, 3.761, 7.398], [6.934, 8.392, 16.723], [6.604, 6.757, 10.511], [3.549, 8.567, 5.852], [7.71, 10.076, 7.788], [3.784, 9.226, 11.385], [1.068, 5.491, 11.291], [2.926, 2.761, 8.266], [8.186, 3.61, 5.102], [1.425, 3.113, 6.012], [6.166, 9.21, 9.879], [8.766, 9.167, 12.958], [8.427, 0.241, 12.893], [6.392, 8.205, 11.129], [8.993, 2.44, 11.906], [6.45, 1.647, 11.701], [1.228, 8.199, 12.94], [9.304, 6.249, 5.358], [7.235, 2.443, 5.776], [7.643, 9.903, 6.178], [7.726, 0.898, 5.486], [8.897, 3.446, 9.523], [2.324, 4.534, 11.616], [0.268, 4.088, 5.442], [0.856, 7.983, 5.543], [8.184, 4.79, 23.845], [6.57, 6.341, 18.24], [1.639, 3.038, 23.469], [9.326, 1.292, 20.147], [8.181, 1.291, 23.841], [0.168, 10.039, 22.084], [9.554, 8.288, 22.371], [1.497, 1.368, 19.854], [5.711, 1.496, 16.571], [0.166, 3.04, 22.082], [5.488, 8.151, 18.334], [3.848, 8.475, 16.2], [1.08, 2.995, 17.971], [2.891, 10.046, 21.886], [3.978, 1.287, 20.283], [1.64, 10.039, 23.472], [1.64, 6.537, 23.465], [6.891, 6.538, 23.473], [1.72, 7.407, 17.81], [2.549, 3.166, 19.734], [4.306, 8.29, 22.368], [2.634, 10.057, 19.791], [2.934, 8.291, 23.838], [7.752, 10.049, 19.82], [7.943, 6.402, 19.788], [6.724, 4.704, 20.173], [6.887, 3.038, 23.47], [6.277, 10.067, 18.436], [7.974, 3.034, 19.753], [0.065, 1.224, 18.402], [0.491, 1.29, 23.898], [4.036, 4.821, 20.289], [2.934, 4.788, 23.836], [9.554, 1.289, 22.37], [1.705, 9.068, 16.329], [5.743, 8.292, 23.898], [5.416, 3.038, 22.08], [2.14, 0.534, 15.987], [6.788, 8.179, 19.91], [9.222, 8.289, 20.279], [5.111, 1.251, 18.552], [2.893, 6.54, 21.882], [1.627, 4.963, 19.697], [5.418, 6.54, 22.083], [4.301, 1.288, 22.37], [0.493, 4.791, 23.895], [8.253, 0.617, 15.882], [8.142, 10.039, 21.887], [6.889, 10.039, 23.47], [9.552, 4.789, 22.37], [8.184, 8.289, 23.843], [5.314, 4.777, 18.735], [0.493, 8.286, 23.896], [2.686, 6.68, 19.663], [10.491, 8.237, 18.693], [10.171, 8.446, 16.564], [1.558, 8.189, 14.522], [1.462, 8.27, 20.166], [7.486, 3.508, 15.179], [8.141, 6.539, 21.887], [0.168, 6.538, 22.076], [5.742, 4.789, 23.895], [6.726, 1.413, 19.94], [9.223, 4.661, 20.22], [4.305, 4.788, 22.366], [5.74, 1.288, 23.896], [2.887, 3.034, 21.883], [2.933, 1.29, 23.846], [4.003, 3.122, 18.322], [8.138, 3.042, 21.886], [4.077, 8.327, 20.077], [5.42, 10.04, 22.077], [10.481, 4.778, 18.025], [5.764, 4.885, 15.052], [2.031, 4.052, 15.715], [10.192, 4.692, 11.548], [3.57, 6.308, 15.694], [8.474, 8.68, 14.462], [4.124, 6.42, 18.194], [7.407, 2.246, 16.489], [9.402, 6.51, 18.328], [1.15, 6.697, 12.342], [8.461, 9.265, 16.251], [6.658, 3.321, 18.052], [8.901, 2.412, 17.852], [1.137, 9.952, 18.294], [9.048, 9.936, 18.222], [0.395, 2.479, 14.094], [5.203, 0.974, 13.892], [4.582, 9.949, 14.998], [0.666, 0.479, 16.041]]}, "structure_after_r2SCAN": {"cell_angstrom": [10.5, 10.5, 29.0], "elements": "O O O Si O O Si Si O O O O O O Si O O Si Si O O O Si O O Si Si Si Si O O O Si Si O O O O O O O O O Si O Si O O O O O O Si Si Si O Si O Si O Si O O Si O Si Si O O O O O O O Hf O O O Hf O O O Hf O O O O Hf Hf Hf O Hf Hf Hf O Hf Hf O Hf O Hf Hf O O O Hf Hf O O O O O Hf O O O Hf O O O Hf Hf O Hf O Hf Hf O O O O O O O O O Hf O O O O O O O Hg Hg Hg O Hg O O Ta O O Ta O O O O Hg O Hg O", "tags": "0010101110110011100001100000111101010111100011001100110001111111000011002121222112111212221121211121112122122111121222122221211111122211222212121111111111111111111", "positions_angstrom": [[1.993, 1.491, 8.696], [4.124, 2.274, 7.3], [2.312, 8.833, 12.303], [9.264, 4.665, 5.775], [9.418, 8.687, 9.726], [5.684, 2.677, 5.268], [4.807, 8.808, 8.82], [3.749, 3.831, 11.134], [8.21, 0.462, 10.226], [8.797, 4.752, 7.33], [7.606, 8.548, 11.909], [1.052, 5.921, 9.741], [2.145, 7.383, 7.76], [10.11, 0.345, 8.452], [6.418, 5.215, 10.494], [10.187, 8.797, 12.782], [3.538, 3.351, 9.623], [0.971, 0.713, 7.689], [4.201, 2.12, 5.694], [4.209, 0.537, 5.332], [8.827, 8.846, 5.785], [4.065, 2.689, 12.243], [8.82, 10.097, 8.996], [0.707, 1.694, 6.406], [6.186, 9.282, 5.764], [2.077, 8.446, 6.527], [9.853, 7.606, 6.095], [4.667, 9.713, 6.152], [4.823, 1.253, 12.392], [4.911, 8.337, 12.05], [7.649, 4.698, 11.434], [6.636, 4.598, 9.017], [0.854, 7.152, 8.724], [8.928, 3.788, 11.072], [7.365, 2.613, 7.399], [5.019, 4.814, 11.172], [4.688, 10.034, 7.741], [5.07, 7.415, 8.145], [2.944, 10.114, 18.056], [0.399, 8.505, 9.709], [3.913, 0.241, 11.54], [10.065, 7.369, 7.721], [2.804, 2.816, 5.121], [7.881, 3.848, 8.316], [3.477, 8.799, 9.851], [7.883, 1.097, 11.647], [1.689, 9.894, 7.132], [1.978, 3.761, 7.398], [6.465, 8.236, 16.67], [6.502, 6.786, 10.503], [3.549, 8.567, 5.852], [7.71, 10.076, 7.788], [3.617, 9.162, 11.412], [1.078, 5.426, 11.291], [2.926, 2.761, 8.266], [8.186, 3.61, 5.102], [1.425, 3.113, 6.012], [6.018, 9.24, 9.886], [8.628, 9.104, 12.99], [8.461, 0.225, 12.906], [6.261, 8.227, 11.113], [8.792, 2.424, 11.938], [6.319, 1.424, 11.756], [1.102, 8.058, 13.042], [9.304, 6.249, 5.358], [7.235, 2.443, 5.776], [7.643, 9.903, 6.178], [7.726, 0.898, 5.486], [8.881, 3.377, 9.513], [2.422, 4.605, 11.624], [0.268, 4.088, 5.442], [0.856, 7.983, 5.543], [7.51, 4.57, 23.814], [5.988, 6.075, 18.145], [0.965, 2.817, 23.438], [8.635, 1.092, 20.158], [7.507, 1.07, 23.81], [-0.506, 9.818, 22.053], [8.88, 8.067, 22.339], [0.836, 1.167, 19.933], [5.154, 1.225, 16.572], [-0.508, 2.819, 22.051], [4.891, 7.83, 18.209], [3.545, 8.331, 16.292], [0.421, 2.774, 18.049], [2.217, 9.825, 21.855], [3.331, 0.992, 20.244], [0.966, 9.818, 23.44], [0.966, 6.316, 23.434], [6.217, 6.317, 23.442], [1.229, 7.331, 17.804], [1.882, 2.984, 19.708], [3.632, 8.07, 22.337], [1.958, 9.843, 19.785], [2.26, 8.07, 23.806], [7.034, 9.788, 19.795], [7.328, 6.179, 19.735], [6.058, 4.502, 20.139], [6.213, 2.817, 23.439], [5.495, 9.773, 18.453], [7.287, 2.84, 19.738], [-0.614, 1.066, 18.532], [-0.183, 1.068, 23.866], [3.377, 4.615, 20.25], [2.26, 4.567, 23.805], [8.88, 1.068, 22.339], [1.383, 8.93, 16.501], [5.069, 8.071, 23.867], [4.742, 2.816, 22.049], [1.661, 0.444, 15.916], [6.14, 7.904, 19.855], [8.562, 8.084, 20.225], [4.394, 0.982, 18.505], [2.219, 6.319, 21.851], [0.986, 4.797, 19.635], [4.744, 6.319, 22.052], [3.627, 1.067, 22.339], [-0.181, 4.57, 23.864], [7.771, 0.496, 15.853], [7.468, 9.818, 21.856], [6.215, 9.818, 23.439], [8.878, 4.568, 22.339], [7.51, 8.068, 23.812], [4.661, 4.55, 18.696], [-0.181, 8.065, 23.865], [2.08, 6.478, 19.636], [9.866, 8.053, 18.664], [9.732, 8.362, 16.527], [1.412, 7.994, 14.636], [0.792, 8.057, 20.139], [6.822, 3.282, 15.095], [7.467, 6.318, 21.856], [-0.506, 6.317, 22.045], [5.068, 4.568, 23.864], [6.056, 1.192, 19.824], [8.57, 4.443, 20.16], [3.631, 4.568, 22.335], [5.066, 1.067, 23.865], [2.213, 2.813, 21.852], [2.259, 1.069, 23.814], [3.379, 2.882, 18.326], [7.464, 2.821, 21.855], [3.423, 8.139, 19.988], [4.746, 9.819, 22.046], [9.857, 4.568, 17.954], [5.103, 4.516, 14.886], [1.128, 3.906, 15.217], [10.312, 4.453, 11.52], [3.189, 6.247, 15.377], [8.105, 8.613, 14.413], [3.504, 6.168, 18.125], [6.795, 2.073, 16.482], [8.822, 6.334, 18.266], [0.997, 6.575, 12.41], [7.991, 9.127, 16.236], [6.042, 3.178, 17.961], [8.268, 2.237, 17.849], [0.446, 9.827, 18.265], [8.373, 9.743, 18.209], [-0.615, 1.878, 14.314], [4.99, 0.795, 13.916], [4.29, 9.8, 15.058], [0.242, 0.401, 15.883]]}, "run_times": ["melt and quench of 2 cells with the learned potential PET-MAD, 64 runs (163 atoms): 2,090 to 4,747 s each on 4 vCPUs (AMD EPYC, Intel Xeon).", "r²SCAN relaxation, 121 runs (163 atoms): 178 to 1,068 s each on 16 vCPUs (AMD EPYC, Intel Xeon).", "HSE06 single point, 3 runs (163 atoms): 569 to 988 s each on 16 vCPUs (AMD EPYC, Intel Xeon)."]}